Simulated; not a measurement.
{"formula": "Tl2Sn2Si2O7", "space_group": "P-3m1", "property": "electric field gradients and quadrupole couplings", "method": {"name": "r²SCAN", "program": "dft", "known_error": "In our tests on 74 crystals, 83 quadrupole couplings of various elements lay typically 10% from the measured ones, and within 25% four times in five, though small ones can be far off."}, "notes": ["The gradients are for atoms at rest. Vzz is the tensor's principal value of largest size. A coupling is the size of eQVzz/h, for the isotope's tabulated quadrupole moment Q (Stone, IAEA, INDC(NDS)-0833, 2021). A site's number counts its element's sites in the structure's order.", "Spin–orbit coupling is left out, which can move the gradients at and beside Tl and Sn. In our tests it moved some heavy elements' by next to nothing, and Bi's in Bi₂Se₃ by over half.", "We haven't compared a gradient at Tl with measurement, so the known error doesn't cover it.", "The remaining notes are on the crystal's structure and ground state.", "The gap in r²SCAN is typically 20 to 30% too narrow, by our tests."], "values": {"sites": {"Tl": {"Vzz_1e21_V_per_m2": 4.26, "asymmetry": 0.0}, "Sn": {"Vzz_1e21_V_per_m2": -24.2, "asymmetry": 0.0}, "Si": {"Vzz_1e21_V_per_m2": 2.62, "asymmetry": 0.0}, "O1": {"Vzz_1e21_V_per_m2": 9.24, "asymmetry": 0.0, "Vzz_axis": "along c (towards a neighbouring Si)", "isotope": "17O", "quadrupole_coupling_size_MHz": 5.72, "highest_NQR_line_MHz": 1.72}, "O2": {"Vzz_1e21_V_per_m2": 5.95, "asymmetry": 0.41, "Vzz_axis": "at 29° to its shortest bond (to Si)", "isotope": "17O", "quadrupole_coupling_size_MHz": 3.68, "highest_NQR_line_MHz": 1.07}}}, "structure": {"cell": {"a": 5.601, "c": 7.995}, "sites": [["Tl", "2d", "1/3", "2/3", 0.4006], ["Sn", "2d", "1/3", "2/3", 0.8833], ["Si", "2c", 0, 0, 0.2047], ["O", "1a", 0, 0, 0], ["O", "6i", 0.1592, 0.8408, 0.7308]], "relaxed_in": "r²SCAN", "starting_structure": "a calculated one, made by putting other elements into a structure from the Materials Project or the Crystallography Open Database and relaxing it with the learned potential PET-OMat"}, "ground_state": {"method": "r²SCAN", "program": "dft", "energy_above_hull_meV_per_atom": 0, "magnetic_order": "none"}, "notes_on_the_results": {"notes": ["By Löwdin's projections, O1's p orbital along the axis of Vzz holds 1.60 electrons, and the two across it 1.82 each on average; O2's p orbital along the axis of Vzz holds 1.59 electrons, and the two across it 1.76 each on average. These counts move charge from anions to cations, so they compare only between sites with like neighbours, and to about 0.03 electron. In our tests such counts followed large changes of a gradient, but not always those of about 10%."]}, "run_times": {"this_property": ["r²SCAN single point with electric field gradients (13 atoms, 240 k-points): 15 s on 4 vCPUs (Intel Xeon).", "r²SCAN single point (13 atoms, 240 k-points): 20 s on 4 vCPUs (Intel Xeon).", "Together these used 2.3 vCPU-minutes."]}}